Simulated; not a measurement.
{"fragment": "HCO", "formula": "CHO", "covered_by": "C*, 15 in the cell, or 11.1 a nm²", "face": "Mo₃Si(110)", "about": "Part of a network of reactions for the thermal atomic layer deposition of Mo3Si on itself. The slab was cut from the crystal at rev-vdW-DF2's lattice (a = 4.891 Å), and is 6.7 Å thick, with its lowest 44% of atoms held and Si outermost. In rev-vdW-DF2 it had the lowest surface energy of 15 endings of 5 low-index faces that aren't polar, each in its smallest cell, at chemical potentials midway between those of the film's equilibria with its two neighbouring solids. In rev-vdW-DF2's tests of this slab with Cl, CO and an adatom, a finer k-mesh than the energies' moved an energy of adsorption by up to 0.008 eV (0.5%), a wider cell (where the site was the same) by 0.005 eV (0.3%), and more held layers by 0.05 eV (3.1%), where the percentages are of those energies' mean size.", "method": "Plane-wave PAW DFT in our DFT code. rev-vdW-DF2 made the structures and vibrations, from starts that learned potentials proposed, and r²SCAN+rVV10, optB88-vdW and RPBE are single points on those structures. optB88-vdW is close kin to rev-vdW-DF2, so their agreement shows little. RPBE has no dispersion, so it binds large fragments too weakly, to the slab and to each other. A star marks what is adsorbed. Energies are electronic, with no zero-point energy unless they say so. PET-MAD ran with D3 dispersion. The slab is Mo48Si24, with its lowest 32 atoms held, in a cell of 1.35 nm² by 22.5 Å, with a dipole correction. Its k-mesh is 2×2 shifted for structures and 3×3 shifted for energies, which are extrapolated from a Gaussian smearing of 0.2 eV. Each energy had a search for lower electronic states. rev-vdW-DF2's also tested for a magnet, and the other methods have spin only where it found one. In a bond or a structure the slab's atoms are marked (s) and the layer's (l), and z is from the slab's highest atom under the layer alone. Atoms count as bonded within 1.22 times the sum of their covalent radii plus 0.1 Å, and hollows of different stacking aren't told apart. Wavenumbers are with the slab held still, so by the reduced mass the stretch of a bond to one of its atoms is too low, by up to about half where that atom is much the lighter. The layer is held still too, so the stretch of a heavy atom's bond to one of its light atoms can be several times too low. The layer's copies are spectators, and whatever the equation names is added to them. Every structure has that same count, which stay whole on the slab but are arranged anew, and its energy is taken against the layer alone, as its own search arranged it, which needn't be the lowest way. What is added can squeeze the spectators into the rest of a small cell, which can cost more than on a wide face at this coverage. Only a metal atom that is added, bare or in a complex, may bond to spectators, and not if one of its ligands is their like. Any other bond to one counts as another species, and so as another step. Whether such a layer would form, or last at a process's temperature, isn't tested here.", "the_layer_alone_in_rev-vdW-DF2": {"copies_by_their_bonds": {"C to 2 Mo and 2 Si": 6, "C to 5 Mo and 1 Si": 3, "C to 4 Mo and 1 Si": 3, "C to 3 Mo and 1 Si": 2, "C to 2 Mo and 1 Si": 1}, "copies_under_a_slab_atom": 7, "it_rebuilds_the_face": "It moves atoms of the slab by up to about 1.6 Å."}, "known_errors": ["Against 9 binding energies of H, O and small molecules on Ru, Rh and Ir, derived from measurements, the mean absolute error was 0.33 eV (29% of the mean size) in rev-vdW-DF2, 0.49 (43%) in r²SCAN+rVV10, 0.33 (29%) in optB88-vdW and 0.29 (25%) in RPBE. In rev-vdW-DF2, all of them were too strong. RPBE's error is mostly that of NH₃ and two alkanes, which it binds too weakly or not at all. In rev-vdW-DF2, 7 differences between them of over 0.2 eV (0.61 on average) were 25% off, and 100% had the right sign. So rev-vdW-DF2 missed our pass mark (0.2 eV and 25%, with differences under 50% off and 85% right in sign). Trends between faces are barely tested. No measured case had a halogen, a precursor or a large ligand, or was on Mo or a compound.", "That check is of clean faces. Among spectators only two values were checked, water's binding among O on Ru and CO's barrier to burning among O on Rh (with 0.44 of a layer, against the measured 0.5), and the mean absolute error was 0.18 eV (20% of the mean size) in rev-vdW-DF2, 0.33 (37%) in r²SCAN+rVV10, 0.18 (21%) in optB88-vdW and 0.27 (30%) in RPBE. These are too few for a pass.", "A lower arrangement may exist. A fragment that is no step's reactant has seldom had such a start.", "Of 161 random states and tops on covered faces, a search twice as long from another seed found one lower by over 0.1 eV for 29 (18%), by 1.12 eV at most, and only a higher one for 25. It found one for 1 of the 2 that had none.", "In 14 random cases with no spin in the narrower cells, VASP's r²SCAN+rVV10 gave the saddles' heights over their two ends within 0.008 eV of this program's on average (1.0% of their mean size), and 0.04 eV at worst."], "search": "The learned potential PET-MAD relaxed 120 starts, and then 64 changes to the lowest. Some were set aside, as two spectators came within bonding distance (60 starts); it bonded to a spectator (11 starts); one of the slab's atoms left its site (3 starts); it broke up (2 starts). Another learned potential relaxed the lowest again. DFT relaxed 6 of the proposed structures. The given state is from one that was taken from the path of a step.", "reaction": "CH4(g) + H2O(g) → HCO* + 2.5 H2(g)", "its_energy_eV": {"covered": {"r²SCAN+rVV10": 0.81, "optB88-vdW": 0.76, "RPBE": 1.48, "signs": "agree"}, "clean": {"rev-vdW-DF2": 1.5, "r²SCAN+rVV10": 1.8, "optB88-vdW": 1.43, "RPBE": 2.18}}, "rise_from_the_clean_face_eV": {"rev-vdW-DF2": -0.64, "r²SCAN+rVV10": -0.99, "optB88-vdW": -0.68, "RPBE": -0.7, "range": "0.35 eV, 47% of their mean size (0.35 eV without RPBE)", "signs": "agree"}, "in_rev-vdW-DF2": {"bonded": "C to 1 Mo and 1 Si; O to 1 Si", "bonded_on_the_clean_face": "C to 1 Mo and 1 Si; O to 1 Mo", "bonds_to_the_slab_Å": {"C1–Si(s)": [2.0], "C1–Mo(s)": [2.24], "O3–Si(s)": [1.7]}, "own_bonds_Å": {"C1–H2": 1.1, "C1–O3": 1.44}, "bader_charge_e": -1.57, "bader_charges_e": {"C1": -0.34, "H2": 0.06, "O3": -1.29}, "work_function_eV": {"the_layer_alone": 4.79, "with_it": 4.77}, "to_the_nearest_spectators_Å": ["C1–C(l) 2.82", "C1–C(l) 3.10", "O3–C(l) 3.21"], "structure_Å": "C1 0.00 0.00 0.40; H2 0.07 0.63 1.30; O3 -0.72 -1.19 0.78; Mo(s) -0.31 1.03 -1.56; Si(s) 1.78 -0.51 -0.34; Si(s) -1.48 -2.12 -0.42; C(l) -1.43 -0.95 -1.84; C(l) 0.35 2.90 -0.64; C(l) -0.69 -3.61 -1.34"}, "notes_on_the_results": {"doubts": ["HCO*, with the layer, moves an atom of the slab by about 2.13 Å, so it doesn't simply lie on the face as that was cut."]}, "run_times": ["a search for a fragment's layers with the learned potential PET-MAD (92 atoms): 2,992 s on 16 vCPUs (AMD EPYC).", "anneals by molecular dynamics, and relaxations with a learned potential, and not DFT (87 atoms): 135 s on one shared H100.", "relaxations with a learned potential, and not DFT, 2 runs (87 to 90 atoms): 1 to 2 s each on one shared H100.", "rev-vdW-DF2 relaxation of a slab in our DFT code, 11 runs (87 to 90 atoms): 61 to 225 s each on 16 vCPUs (AMD EPYC, Intel Xeon).", "rev-vdW-DF2 single point on a slab in our DFT code, with a search for lower electronic states, 6 runs (87 to 90 atoms): 23 to 624 s each on 16 vCPUs (AMD EPYC, Intel Xeon).", "a search for a fragment's poses with the learned potential PET-MAD (75 atoms): 129 s on 16 vCPUs (AMD EPYC).", "a search for a fragment's poses among spectators with the learned potential PET-MAD (90 atoms): 1,266 s on 16 vCPUs (Intel Xeon).", "r²SCAN+rVV10 single point on a slab in our DFT code, with a search for lower electronic states, 3 runs (87 to 90 atoms): 158 to 377 s each on 16 vCPUs (AMD EPYC, Intel Xeon).", "optB88-vdW single point on a slab in our DFT code, with a search for lower electronic states, 3 runs (87 to 90 atoms): 58 to 179 s each on 16 vCPUs (AMD EPYC, Intel Xeon).", "RPBE single point on a slab in our DFT code, with a search for lower electronic states, 3 runs (87 to 90 atoms): 37 to 87 s each on 16 vCPUs (AMD EPYC, Intel Xeon).", "rev-vdW-DF2 force constants of an adsorbate by finite differences in our DFT code (90 atoms): 1,140 s on 16 vCPUs (Intel Xeon)."]}